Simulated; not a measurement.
{"formula": "ScVO2(SeO3)2", "space_group": "P2_1/c", "property": "point defect", "of": {"defect": "V on Sc's site"}, "method": {"name": "DD-RSH-CAM supercell at one k-point, with the atoms held where r²SCAN left them after a search in PBEsol, and corrected for its size", "program": "Our DFT code for the hybrid's energies, with VASP 6.6.1 for the search and the defect's orbitals, our DFT code for the band gap and the permittivities, and pydefect 0.10.1 for the correction", "known_error": "This sort of defect wasn't checked systematically, but donors' levels deeper than 0.1 eV were 0.4 eV from measured ones on average, and anion vacancies' 0.2 eV. Those checks against measurement, and any on this hybrid's levels in the notes, took its energies from VASP, and weren't repeated with our DFT code's, which are used here."}, "notes": ["Charges from +2 to −2 were calculated, in a supercell of 96 atoms whose images lie 9.2 Å apart. There, at one mean-value k-point, away from Γ, VASP relaxed 26 defect structures with PBEsol, and then, with r²SCAN, the best at each charge that the defect held. A relaxation stops, often at its first step in the second functional, once it is predicted to gain under 4 meV more in the first or 8 meV in the second, and that gain is counted. One that runs out of steps may have up to 50 meV left. The size correction (after Kumagai and Oba) uses a static permittivity of 7.0 to 10.4 by axis.", "Where V has a partly filled d or f shell, its levels are less sure, since its structures and spins come from semilocal functionals, and a hybrid too can misplace such a shell.", "Only the nearest neighbours are listed, so longer bonds may be left out.", "The remaining notes are on the crystal's structure and ground state.", "A real form can lie above another if it is made at high pressure or temperature. DFT can also misrank two forms, as r²SCAN puts rutile above anatase, and hcp Co above bcc.", "In our tests on thirteen oxides of pentavalent V, the gap in r²SCAN was from 13% narrower than the measured one to 30% wider, and more often wider."], "caution": "Some of these results are doubtful; see the notes after them.", "values": {"host_band_gap_eV": 5.75, "stable_charges": [1, 0, -1], "further_charges_may_be_stable": true, "transition_levels": [{"charges": "+1/0", "above_valence_band_eV": 1.88, "below_conduction_band_eV": 3.87}, {"charges": "0/-1", "above_valence_band_eV": 2.83, "below_conduction_band_eV": 2.92}]}, "structure": {"cell": {"a": 6.621, "b": 15.919, "c": 6.683, "beta": 92.87}, "sites": [["Sc", "4e", 0.0584, 0.1983, 0.3555], ["V", "4e", 0.3314, 0.0166, 0.3152], ["Se", "4e", 0.0417, 0.1049, 0.851], ["Se", "4e", 0.4338, 0.684, 0.9731], ["O", "4e", 0.0247, 0.1766, 0.0361], ["O", "4e", 0.07, 0.1818, 0.6776], ["O", "4e", 0.1205, 0.0688, 0.3676], ["O", "4e", 0.2088, 0.5809, 0.6926], ["O", "4e", 0.2511, 0.6836, 0.1374], ["O", "4e", 0.37, 0.2177, 0.3828], ["O", "4e", 0.4242, 0.0618, 0.1301], ["O", "4e", 0.4956, 0.5723, 0.9694]], "relaxed_in": "r²SCAN", "starting_structure": "a measured one from the Crystallography Open Database"}, "ground_state": {"method": "r²SCAN", "program": "our DFT code", "energy_above_hull_meV_per_atom": 7, "magnetic_order": "none"}, "notes_on_the_results": {"notes": ["VASP then ran DD-RSH-CAM on five of the defect's structures and on the perfect cell, with the atoms held. Those are the states that were stable in r²SCAN or might become so, with any other spin that lay lowest in PBEsol but that neither of the two could hold, and the hybrid hasn't tested any other charge. The valence-band top is the perfect cell's highest level, moved by r²SCAN's step from its k-point to the true top, and the gap of 5.7 eV is DD-RSH-CAM's by our DFT code. DD-RSH-CAM's share of exact exchange falls from 100% at short range to 28% at long range, which is the inverse of the crystal's electronic permittivity, and is half way between at 0.4 Å. Where a band edge is made of d levels whose shell isn't full, DD-RSH-CAM's gap can be far too wide: by 1 to 3 eV in the monoxides from MnO to NiO (Liu et al., 2020, J. Phys.: Condens. Matter 32, 015502). In our tests it is 0.7 eV too wide in TiO₂, whose shell is empty, and in LiCoO₂, whose cobalt has no moment, it is 6.5 eV where HSE06 gives 4.2. Our DFT code then ran each of VASP's DD-RSH-CAM supercells again, with its own PAW files, starting from VASP's spins, and sought no other spin. The hybrid's energies and forces, the potentials for its size corrections and the perfect cell's levels are all our DFT code's. VASP's runs give only the shapes and heights of the defect's orbitals, which decide whether a state counts, and the atoms' shares of the spin.", "A charge of −2 isn't counted, since its last carriers may belong to the host, and stay near the defect only in so small a cell. But it may be a real state of the defect.", "As the Fermi level rises through the gap, the defect's charge seems to go from +1 to 0, then −1, then −2. (+1/0) lies 1.88 eV above the valence-band top and 3.87 eV below the conduction-band bottom. (0/−1) lies 2.83 eV above the valence-band top and 2.92 eV below the conduction-band bottom. (−1/−2) isn't settled, and came out 4.51 eV above the valence-band top and 1.24 eV below the conduction-band bottom.", "Counting from the valence-band top, the study from r²SCAN's energies, in HSE06's gap of 4.0 eV, has (+2/+1) at 0.94 eV; (+1/0) at 1.83 eV; (0/−1) at 3.07 eV. That puts (+2/+1) 3.02 eV, (+1/0) 2.12 eV and (0/−1) 0.88 eV below HSE06's conduction-band bottom. That study's figures are by VASP.", "At a charge of +1, with one unpaired electron and 87% of the atoms' spin on one V, it has 6 O at 1.82 to 2.11 Å, where Sc had 7 O at 2.07 to 2.34 Å (of which 1 O is now 3.00 Å away). At a charge of 0, with two unpaired electrons and 78% of the atoms' spin on one V, it has 6 O at 1.80 to 2.17 Å, where Sc had 7 O at 2.07 to 2.34 Å (of which 1 O is now 2.98 Å away), and lies 0.3 Å off the site. At a charge of −1, with three unpaired electrons and 89% of the atoms' spin on two V, it has 6 O at 1.82 to 2.22 Å, where Sc had 7 O at 2.07 to 2.34 Å (of which 1 O is now 3.04 Å away), and lies 0.3 Å off the site. At a charge of −2, with four unpaired electrons and 85% of the atoms' spin on three V, it has 6 O at 1.83 to 2.17 Å, where Sc had 7 O at 2.07 to 2.34 Å (of which 1 O is now 3.06 Å away).", "At a charge of −2, DD-RSH-CAM leaves a force of 4.6 eV/Å, net of any in the perfect cell, on an atom, so that state might gain up to some tenths of an eV by relaxing.", "In the study in r²SCAN, the last electron at a charge of −1 is bound hardly more deeply, if at all, than one that traps itself in the perfect crystal, which gains 0.82 eV with its self-interaction avoided. So it may belong or pass to the host, and that charge may not be stable.", "The remaining notes are on the crystal's structure and ground state.", "The crystal lies 7 meV per atom above another structure of this formula, a measured one (COD 4336278) in space group P2_1/c too but with its atoms arranged differently."]}, "run_times": {"this_property": ["Our DFT code, r²SCAN DFPT permittivity and Born charges with their ground state (48 atoms, 24 k-points, further k-points of its own for the field's response): 56 s on 16 vCPUs (AMD EPYC).", "Our DFT code, RPA@r²SCAN dielectric matrix at one q-point with its ground state (48 atoms, 2 k-points, 2,935 empty bands, 100 eV screening cutoff): 4.7 min on 16 vCPUs (AMD EPYC).", "Our DFT code, DD-RSH-CAM single point (48 atoms, 16 k-points): 8.1 min on 32 vCPUs (AMD EPYC).", "Our DFT code, DD-RSH-CAM's screened stand-in single point with band energies (48 atoms, 16 k-points, bands at 1 k-point): 9.7 min on 32 vCPUs (AMD EPYC).", "Our DFT code, r²SCAN single point (48 atoms, 16 k-points): 14 s on 16 vCPUs (AMD EPYC).", "Our DFT code, HSE06 single point with band energies (48 atoms, 16 k-points, bands at 1 k-point): 7.8 min on 32 vCPUs (AMD EPYC).", "Our DFT code, r²SCAN single point with band energies (48 atoms, 30 k-points, bands at 4 k-points): 20 s on 16 vCPUs (AMD EPYC).", "Our DFT code, r²SCAN DFPT Γ-point phonons, permittivity and Born charges with their ground state (48 atoms, 24 k-points, further k-points of its own for the field's response): 5.2 min on 16 vCPUs (AMD EPYC).", "pydefect, finite-size charge corrections, 32 runs: 2 to 3 s each on 4 vCPUs, summing to 85 s.", "Our DFT code, DD-RSH-CAM single point of a supercell, 6 runs (96 atoms, 1 k-point): from 7.5 min to 32 min (spin-polarised) on 4 vCPUs (Intel Xeon), summing to 2.1 h.", "Its runs, timed or not, include those on the perfect crystal, and the semilocal search for the defect's structures."]}}